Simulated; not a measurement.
{"reaction": "[Co(C₂H₆O₇P₂)(H₂O)₄]⁺ + e⁻ ⇌ [Co(C₂H₆O₇P₂)(H₂O)₄]", "what": "Reduction of Co(III) with 1 × 1-hydroxyethane-1,1-diphosphonate, at a net charge of +1, to Co(II), with no proton", "ligand": {"name": "1-hydroxyethane-1,1-diphosphonate", "as_a_neutral_molecule": "C₂H₈O₇P₂", "SMILES_without_its_movable_protons,_and_with_its_donors_numbered": "[O-:1]P([O-:2])(=[O:3])C(C)([O-:7])P([O-:4])([O-:5])=[O:6]"}, "about": "An equilibrium in water at 25 °C and infinite dilution, of the sort that decides what wet etches, cleans and polishes dissolve and keep in solution. A complex here has one central atom, and is given in its lowest form found, with whatever number of bound waters that has. Ions and ligands are crossed to fill series, so many of these species would really precipitate, polymerise or react further, or form too slowly to be seen, and none of that is considered.", "series": ["Reduction of M(III) with 1 × 1-hydroxyethane-1,1-diphosphonate, at a net charge of +1, to M(II), with no proton", "Reduction of Co(III) with 1 × L, at a net charge of +1, to Co(II), with no proton", "Reduction of Co(III) with n × 1-hydroxyethane-1,1-diphosphonate, at a net charge of +3 − 2n, to Co(II), with no proton", "Reduction of Co(III) with 1 × 1-hydroxyethane-1,1-diphosphonate, at a net charge of q, to Co(II), with no proton"], "method": {"solvent": "There are two models of the water, both inside a continuum. The fuller one gives each solute 12 explicit outer waters, beyond any that are bound to its centre. The other has no outer waters. The continuum has no hydrogen bonds, and hydrates small or highly charged ions too weakly, so without outer waters a reaction that neutralises charge is often too favourable by many powers of ten.", "structures": "The learned potential OrbMol-v2, with a cheap continuum and corrections from DFT, searched the number of bound waters, the donors, the protons' places, the shape and the conformation. The lowest forms were then relaxed in B3LYP-D4 by PySCF, in C-PCM water with SMD's radii, with def2-SVP on H to F, def2-TZVP on heavier atoms (less the main groups' f functions), and diffuse functions on N, chalcogens and halogens. They were ranked by their free energy in ωB97M-V, the main method, less 8 kJ/mol for each bound water, which is our estimate of its gain from outer waters. The lowest was given outer waters, as were any close second and any likely form with one or two more bound waters, which may last only among outer ones. The lowest of those was then taken, by that method and the potential's vibrations, or by DFT's own where those were in doubt. It's used in every method. The model with no outer waters uses the form from which that cluster was begun, which needn't be its own lowest. Except under its clusters, a species is described below as it is with no outer waters.", "outer_waters": "The learned potential searched about 250 arrangements of the outer waters on that form, and B3LYP-D4 relaxed the whole of the likeliest cluster in which the solute keeps its protons and ligands. Its vibrations are from one-sided differences of DFT's forces, less the potential's estimate of their anharmonic error. A solute X has the chemical potential of X(H₂O)₁₂, less that of (H₂O)₁₂ at a twelfth of the liquid's concentration. One minimum so stands for the liquid's many arrangements. Bound waters may come off as it relaxes, which leaves more than 12 outer ones, and those further ones are subtracted at water's own chemical potential. The solute's conformation isn't searched again among the waters, so it may keep an inner hydrogen bond that they would really open. A free ligand, or an ion with only water's ligands, usually has the mean of two or three independent searches. Any CCSD(T) value with outer waters is ωB97M-V's, plus what CCSD(T) changes in the reaction without them, in which each proton is for this counted as H₃O⁺ less H₂O. There is none if a species has another form among the waters.", "free_energies": "All methods share the terms for nuclear motion: a rigid rotor with B3LYP-D4's unscaled harmonic vibrations, from differences of its forces, with Grimme's free-rotor entropy for modes under about 100 cm⁻¹. Small imaginary wavenumbers, which waters' nearly free turns often give, count as real. The terms include the spin's multiplicity and the symmetry number, which for a complex and its clusters is that of its donors on the nearest ideal polyhedron, halved if it's chiral and its ligand isn't. A linear complex has the whole molecule's, if that is larger. Other forms, conformers and orbital degeneracy aren't counted. Solutes are at 1 mol/L, and water is the pure liquid.", "stand_ins": "So it searched again, with a closed-shell element standing in for the centre, for the forms of [Co(C₂H₆O₇P₂)(H₂O)₄]⁺. DFT relaxed both results with the real element, and the second was taken if it was clearly lower or a new form.", "energies": "Final energies are single points by PySCF, in the def2-TZVPD basis with density fitting, in SMD's continuum of water at 25 °C, with SMD18's radii for Br and I and at least 2 Å for each metal. Elements past Kr have def2's scalar-relativistic core potentials, and there is no other relativity, no spin–orbit coupling and no counterpoise correction. The second continuum is C-PCM, with 1.2 times the van der Waals radii (1.32 Å for H, and at least 2.4 Å for metals) and no surface tensions. The values in a vacuum are on the same structures. There most ions with two or more negative charges don't bind their last electrons, which only the basis holds in. Open shells are unrestricted. Several fillings of the centre's open shell were tried where its levels lie close. ", "water": "With outer waters, a water molecule's chemical potential is the step from (H₂O)₁₂ to (H₂O)₁₃, by the means of about 16 searches of each. Without them, it's that of one molecule in the continuum, at 55.34 mol/L.", "protons": "With outer waters, the proton's chemical potential is calculated, as the step from (H₂O)₁₂ to H⁺(H₂O)₁₂. Without them it isn't calculated: its hydration free energy is −1112.5 kJ/mol, which Tissandier and colleagues derived from measurements (as given by Kelly, Cramer and Truhlar, J. Phys. Chem. B 111, 408).", "electrons": "The electron is at the standard hydrogen electrode, with H₂ gas at 1 bar calculated in the same method.", "properties": "Charges, spins and Wiberg's bond orders are of ωB97M-V's orbitals in SMD, in intrinsic atomic orbitals that are built on the free atoms' Hartree–Fock orbitals. The frontier levels are that calculation's too, where the lowest empty one is often a diffuse state, and the dipole is about the centre of mass.", "tests": "Of 464 species that were searched again with twice the starts, 13 came out over 14 kJ/mol lower with outer waters, which is 2.5 powers of ten in a constant, and 13 as much higher. The largest fall was 25 kJ/mol. Of 925 searches of outer waters on ions that had several, 1 ended over 25 kJ/mol above their middle one, or the lower of two. Such a stray is left out, but wouldn't be noticed in a complex with a ligand, which nearly always has only one. In 189 reactions with no outer waters, ωB97M-V/def2-QZVPPD was 2.9 kJ/mol from the main method on average (4.2% of their free energies' mean size). In 189 reactions with no outer waters, ωB97M-V by Psi4 was 0.9 kJ/mol from the main method on average (1.3% of their free energies' mean size).", "runs": "The runs below include those on rival forms, whose warnings needn't apply to the forms that are used."}, "results": [{"model": "with 12 outer waters", "equation": "[Co(C₂H₆O₇P₂)(H₂O)₄]⁺ + e⁻ ⇌ [Co(C₂H₆O₇P₂)(H₂O)₄]", "known_error": "Against 76 potentials that were measured, or follow from measured constants, ωB97M-V's values with 12 outer waters were 0.20 V off on average (34% of their mean size), with a mean error of +0.12. The other methods' average misses were: PBE0-D3(BJ) 0.19, r²SCAN-D4 0.31, CCSD(T) 0.08 (on 12). Between like-charged cases that differ only in the ion or the ligand, the 104 changes were off by 35% of their measured mean size, and 96% of the 83 of 0.2 V or more had the right sign. Within one oxidation state, the 46 changes were off by 14% of their measured mean size, and 100% of the 35 of 0.2 V or more had the right sign. The check of ωB97M-V, whose marks were 0.3 V, 50% and 85%, was passed. For the 4 with this case's charges, the mean error was +0.19. For the 7 with this ion, the mean error was +0.07, with a standard deviation of 0.13. Too few have this ligand to give an error for those.", "scatter": "Independent searches of one solute's outer waters scatter by about 6 kJ/mol, which here is a standard deviation of about 0.08 in the value.", "standard potential against the hydrogen electrode, in V": {"ωB97M-V": 1.88, "PBE0-D3(BJ)": 2.06, "r²SCAN-D4": 1.15}, "agreement": "The 3 methods agree in sign, and span 0.91, or 48% of ωB97M-V's value. They share the structures and the model of the water, whose errors aren't in that spread."}, {"model": "with no outer waters", "equation": "[Co(C₂H₆O₇P₂)(H₂O)₄]⁺ + e⁻ ⇌ [Co(C₂H₆O₇P₂)(H₂O)₄]", "known_error": "Against 76 potentials that were measured, or follow from measured constants, ωB97M-V's values with no outer waters were 0.47 V off on average (83% of their mean size), with a mean error of +0.43. The other methods' average misses were: PBE0-D3(BJ) 0.36, r²SCAN-D4 0.27, LC-ωPBE-D3(BJ) 0.44, CCSD(T) 0.29 (on 12). Between like-charged cases that differ only in the ion or the ligand, the 104 changes were off by 29% of their measured mean size, and 99% of the 83 of 0.2 V or more had the right sign. Within one oxidation state, the 46 changes were off by 18% of their measured mean size, and 100% of the 35 of 0.2 V or more had the right sign. The check of ωB97M-V, whose marks were 0.3 V, 50% and 85%, was missed. For the 4 with this case's charges, the mean error was +0.48. For the 7 with this ion, the mean error was +0.54, with a standard deviation of 0.31. Too few have this ligand to give an error for those.", "standard potential against the hydrogen electrode, in V": {"ωB97M-V": 2.12, "PBE0-D3(BJ)": 2.08, "r²SCAN-D4": 1.23, "LC-ωPBE-D3(BJ)": 1.94}, "agreement": "The 4 methods agree in sign, and span 0.89, or 42% of ωB97M-V's value. They share the structures and the model of the water, whose errors aren't in that spread.", "in_another_continuum": {"ωB97M-V in C-PCM": 2.23}}], "free_energy's_parts_kJ_per_mol, with H₂ as the reductant": {"ωB97M-V energy in a vacuum": 806.3, "ωB97M-V SMD solvation": 148.0, "the protons' cited hydration": -1112.5, "B3LYP-D4 nuclear motion, with spin and symmetry": -46.0, "total with no outer waters": -204.1, "ωB97M-V change to the model with outer waters": 22.3, "total with 12 outer waters": -181.8}, "species": [{"species": "[Co(C₂H₆O₇P₂)(H₂O)₄]⁺", "spin": "singlet", "spins_tried": ["singlet", "quintet"], "coordination_number": 6, "shape": "octahedral", "opposite_each_other": ["H₂O and H₂O", "H₂O and phosphoryl O of C₂H₆O₇P₂", "H₂O and phosphoryl O of C₂H₆O₇P₂"], "bonds_to_the_centre": [{"donor": "phosphoryl O of C₂H₆O₇P₂", "B3LYP-D4_lengths_Å": [1.887, 1.891], "ωB97M-V_bond_orders": [0.43, 0.42]}, {"donor": "H₂O", "B3LYP-D4_lengths_Å": [1.924, 1.928, 1.937, 1.942], "ωB97M-V_bond_orders": [0.36, 0.36, 0.31, 0.31]}], "ωB97M-V_charges_e": {"Co": 1.5, "C₂H₆O₇P₂": -1.19, "H₂O, on average": 0.17}, "the_ligands'_movable_protons_are_on": {"phosphoryl O": 2, "alcohol O": 1}, "most_positive_proton": {"on": "O", "ωB97M-V_charge_e": 0.453, "B3LYP-D4_bond_length_Å": 0.974}, "ωB97M-V_levels_eV": {"highest filled": -10.205, "lowest empty": -0.842}, "ωB97M-V_dipole_D": 17.01, "ωB97M-V_SMD_solvation_energy_kJ_per_mol": -383.7, "B3LYP-D4_zero_point_energy_kJ_per_mol": 559.9, "symmetry_number": 2, "searched": {"relaxations by the learned potential": 924, "constitutions ranked by DFT": 94, "forms that DFT began to relax": 26}, "other_forms": [{"form": "[Co(C₂H₆O₇P₂)(H₂O)₃]⁺", "spin": "quintet", "shape": "octahedral", "donors": {"phosphoryl O of C₂H₆O₇P₂": 2, "alcohol O of C₂H₆O₇P₂": 1, "H₂O": 3}, "the_ligands'_movable_protons_are_on": {"phosphoryl O": 3}, "free_energy_above_it_with_no_outer_waters_kJ_per_mol": {"ωB97M-V": 6.1, "PBE0-D3(BJ)": -23.2, "r²SCAN-D4": 31.4, "LC-ωPBE-D3(BJ)": 7.1}}, {"form": "[Co(C₂H₆O₇P₂)(H₂O)₅]⁺", "spin": "singlet", "shape": "octahedral", "donors": {"phosphoryl O of C₂H₆O₇P₂": 1, "H₂O": 5}, "the_ligands'_movable_protons_are_on": {"phosphoryl O": 2, "alcohol O": 1}, "free_energy_above_it_with_no_outer_waters_kJ_per_mol": {"ωB97M-V": 31.0, "PBE0-D3(BJ)": 28.3, "r²SCAN-D4": 26.8, "LC-ωPBE-D3(BJ)": 32.0}}], "B3LYP-D4_harmonic_wavenumbers_cm⁻¹": "40 107 121 125 150 157 163 165 186 192 200 209 215 228 231 240 259 264 276 280 284 308 321 324 339 352 376 415 421 429 437 441 465 469 475 485 516 525 575 594 631 638 646 785 795 800 809 838 863 886 930 961 974 993 1017 1046 1068 1078 1118 1129 1152 1176 1326 1388 1433 1448 1574 1583 1610 1615 3009 3029 3050 3138 3161 3693 3698 3702 3705 3720 3743 3746 3775 3775", "B3LYP-D4_atoms_Å": "Co 0.000 0.000 0.000; O 1.257 -1.033 0.964; P 2.612 -1.465 0.358; O 3.413 -2.205 1.502; O 3.361 -0.341 -0.297; C 2.290 -2.778 -0.904; C 2.469 -4.202 -0.382; O 3.171 -2.584 -2.013; P 0.551 -2.525 -1.507; O 0.301 -0.996 -1.575; O 0.565 -3.055 -3.001; O -0.469 -3.268 -0.706; H 3.518 -4.360 -0.096; H 2.205 -4.921 -1.172; H 1.828 -4.386 0.489; O -1.352 -1.211 0.648; O 1.332 1.279 -0.540; O -1.375 0.982 -0.947; O -0.347 1.114 1.553; H -2.233 -0.935 0.337; H -1.302 0.849 -1.910; H 0.393 1.723 1.728; H 1.180 1.579 -1.454; H 3.407 -1.641 -2.078; H 1.378 -2.832 -3.494; H 3.736 -1.642 2.230; H -0.453 0.584 2.364; H -1.353 1.945 -0.800; H 2.228 0.816 -0.539; H -1.176 -2.112 0.233", "its_clusters_with_outer_waters": [{"hydrogen_bonds_given_to_the_outer_waters": 7, "hydrogen_bonds_taken_from_them": 4, "ωB97M-V_charge_on_them_e": 0.52, "B3LYP-D4_bonds_to_the_centre_Å": {"phosphoryl O of C₂H₆O₇P₂": [1.891, 1.901], "H₂O": [1.904, 1.915, 1.938, 1.941]}, "ωB97M-V_chemical_potential_less_that_with_no_outer_waters_kJ_per_mol": -62.3}], "the_first_cluster's_B3LYP-D4_atoms_Å": "Co 0.000 0.000 0.000; O 1.038 -1.258 0.977; P 2.508 -1.617 0.653; O 2.999 -2.509 1.842; O 3.372 -0.405 0.404; C 2.511 -2.645 -0.886; C 2.578 -4.145 -0.607; O 3.641 -2.283 -1.679; P 0.938 -2.225 -1.807; O 0.658 -0.717 -1.622; O 1.261 -2.416 -3.330; O -0.190 -3.111 -1.357; H 3.534 -4.386 -0.121; H 2.510 -4.705 -1.551; H 1.758 -4.462 0.048; O -1.460 -1.276 0.084; O 1.410 1.280 -0.009; O -1.141 1.133 -1.040; O -0.640 0.759 1.664; H -2.214 -0.909 -0.409; H -0.746 1.325 -1.936; H -0.034 1.499 1.976; H 1.448 1.928 -0.766; H 3.829 -1.337 -1.553; H 1.408 -1.546 -3.857; H 2.770 -2.080 2.756; H -0.597 0.078 2.399; H -1.424 2.012 -0.651; H 2.281 0.799 0.030; H -1.167 -2.087 -0.425; O -0.248 -3.315 2.384; H 0.201 -2.691 1.779; H -0.718 -3.936 1.783; O 0.467 4.491 0.463; H 0.755 3.912 1.202; H -0.467 4.221 0.308; O -1.185 -5.002 0.378; H -2.135 -5.040 0.188; H -0.815 -4.393 -0.301; O 1.542 3.319 -1.706; H 2.445 3.629 -1.874; H 1.185 3.875 -0.957; O 1.532 -0.218 -4.639; H 1.032 0.502 -4.180; H 2.452 0.088 -4.668; O -2.037 3.432 -0.057; H -2.678 3.873 -0.635; H -2.548 3.090 0.722; O 2.366 -1.248 3.992; H 1.386 -1.151 3.974; H 2.705 -0.360 3.731; O 3.258 1.118 2.800; H 3.457 0.673 1.946; H 4.086 1.539 3.077; O -0.447 -0.970 3.694; H -0.622 -1.883 3.358; H -1.048 -0.833 4.442; O 0.052 1.775 -3.370; H 0.623 2.443 -2.919; H -0.495 2.275 -3.995; O 0.984 2.657 2.577; H 1.843 2.173 2.672; H 0.758 2.968 3.467; O -3.054 2.136 2.081; H -3.845 1.609 1.891; H -2.299 1.517 1.973"}, {"species": "[Co(C₂H₆O₇P₂)(H₂O)₄]", "spin": "quartet", "spins_tried": ["quartet"], "ωB97M-V_⟨S²⟩": 3.754, "coordination_number": 6, "shape": "octahedral", "opposite_each_other": ["H₂O and H₂O", "H₂O and phosphoryl O of C₂H₆O₇P₂", "H₂O and phosphoryl O of C₂H₆O₇P₂"], "bonds_to_the_centre": [{"donor": "phosphoryl O of C₂H₆O₇P₂", "B3LYP-D4_lengths_Å": [2.094, 2.115], "ωB97M-V_bond_orders": [0.18, 0.17]}, {"donor": "H₂O", "B3LYP-D4_lengths_Å": [2.126, 2.143, 2.145, 2.148], "ωB97M-V_bond_orders": [0.15, 0.15, 0.16, 0.15]}], "ωB97M-V_charges_e": {"Co": 1.42, "C₂H₆O₇P₂": -1.61, "H₂O, on average": 0.05}, "ωB97M-V_spin_on_the_centre": 2.8, "the_ligands'_movable_protons_are_on": {"phosphoryl O": 2, "alcohol O": 1}, "most_positive_proton": {"on": "O", "ωB97M-V_charge_e": 0.434, "B3LYP-D4_bond_length_Å": 0.973}, "ωB97M-V_levels_eV": {"highest filled": -9.644, "lowest empty": 0.567}, "ωB97M-V_dipole_D": 15.5, "ωB97M-V_SMD_solvation_energy_kJ_per_mol": -235.7, "B3LYP-D4_zero_point_energy_kJ_per_mol": 543.1, "symmetry_number": 2, "searched": {"relaxations by the learned potential": 1232, "constitutions ranked by DFT": 114, "forms that DFT began to relax": 18}, "other_forms": [{"form": "[Co(C₂H₆O₇P₂)(H₂O)₅]", "spin": "quartet", "shape": "octahedral", "donors": {"phosphoryl O of C₂H₆O₇P₂": 1, "H₂O": 5}, "the_ligands'_movable_protons_are_on": {"phosphoryl O": 2, "alcohol O": 1}, "free_energy_above_it_with_no_outer_waters_kJ_per_mol": {"ωB97M-V": 9.6, "PBE0-D3(BJ)": 6.3, "r²SCAN-D4": 6.3, "LC-ωPBE-D3(BJ)": 10.1}}, {"form": "[Co(C₂H₆O₇P₂)(H₂O)₃]", "spin": "quartet", "shape": "octahedral", "donors": {"phosphoryl O of C₂H₆O₇P₂": 2, "alcohol OH of C₂H₆O₇P₂": 1, "H₂O": 3}, "the_ligands'_movable_protons_are_on": {"phosphoryl O": 2, "alcohol O, bound to the centre": 1}, "free_energy_above_it_with_no_outer_waters_kJ_per_mol": {"ωB97M-V": 3.7, "PBE0-D3(BJ)": 3.8, "r²SCAN-D4": 7.3, "LC-ωPBE-D3(BJ)": -1.2}}], "B3LYP-D4_harmonic_wavenumbers_cm⁻¹": "37 50 76 84 111 116 118 125 128 148 155 161 176 180 189 203 218 221 240 252 258 266 274 287 295 311 321 325 329 355 376 381 387 398 406 420 440 450 480 504 522 536 541 556 559 572 624 779 832 841 874 888 931 978 991 1035 1056 1077 1114 1139 1152 1164 1327 1386 1436 1448 1581 1584 1588 1589 3042 3126 3150 3268 3292 3699 3748 3752 3753 3754 3806 3806 3826 3829", "B3LYP-D4_atoms_Å": "Co 0.000 0.000 0.000; O 1.522 0.699 1.257; P 2.358 -0.325 2.008; O 1.607 -1.412 2.724; O 3.231 0.549 3.038; C 3.600 -1.061 0.829; C 4.190 -2.345 1.409; O 4.672 -0.134 0.621; P 2.743 -1.325 -0.801; O 1.273 -1.598 -0.545; O 3.080 -0.146 -1.671; O 3.408 -2.614 -1.488; H 4.985 -2.718 0.748; H 4.623 -2.152 2.403; H 3.421 -3.122 1.512; O -0.801 -1.227 1.570; O -1.316 1.581 0.535; O 0.805 1.275 -1.526; O -1.556 -0.753 -1.266; H 3.715 0.024 3.698; H 4.414 0.472 -0.096; H 3.120 -3.470 -1.124; H 0.004 -1.461 2.107; H -1.170 -2.067 1.257; H -2.260 1.404 0.394; H -1.140 2.426 0.091; H 0.302 1.269 -2.354; H 1.690 0.878 -1.739; H -1.817 -0.169 -1.997; H -1.339 -1.603 -1.683", "forms_compared_with_outer_waters": {"about": "Each is from its own search, and as DFT left it. Their free energies are by ωB97M-V and the learned potential's vibrations, and are unsure by about 10 kJ/mol. ", "forms": [{"form": "[Co(C₂H₆O₇P₂)(H₂O)₄]", "spin": "quartet", "shape": "octahedral", "donors": {"phosphoryl O of C₂H₆O₇P₂": 2, "H₂O": 4}, "the_ligands'_movable_protons_are_on": {"phosphoryl O": 2, "alcohol O": 1}, "free_energy_kJ_per_mol": 0}, {"form": "[Co(C₂H₆O₇P₂)(H₂O)₅]", "spin": "quartet", "shape": "octahedral", "donors": {"phosphoryl O of C₂H₆O₇P₂": 1, "H₂O": 5}, "the_ligands'_movable_protons_are_on": {"phosphoryl O": 2, "alcohol O": 1}, "free_energy_kJ_per_mol": 20}]}, "its_clusters_with_outer_waters": [{"hydrogen_bonds_given_to_the_outer_waters": 8, "hydrogen_bonds_taken_from_them": 6, "ωB97M-V_charge_on_them_e": 0.26, "B3LYP-D4_bonds_to_the_centre_Å": {"phosphoryl O of C₂H₆O₇P₂": [2.098, 2.143], "H₂O": [2.124, 2.157, 2.157, 2.164]}, "ωB97M-V_chemical_potential_less_that_with_no_outer_waters_kJ_per_mol": -47.0}], "the_first_cluster's_B3LYP-D4_atoms_Å": "Co 0.000 0.000 0.000; O 1.368 0.426 1.533; P 2.204 -0.699 2.152; O 1.457 -1.974 2.455; O 2.862 -0.171 3.488; C 3.613 -1.032 0.998; C 4.360 -2.302 1.399; O 4.531 0.068 1.090; P 2.942 -1.083 -0.742; O 1.453 -1.420 -0.681; O 3.291 0.240 -1.369; O 3.698 -2.236 -1.520; H 5.238 -2.435 0.752; H 4.701 -2.225 2.443; H 3.720 -3.188 1.307; O -0.871 -1.590 1.169; O -1.286 1.503 0.774; O 0.852 1.408 -1.394; O -1.504 -0.497 -1.475; H 3.014 0.839 3.546; H 4.276 0.727 0.419; H 3.388 -3.179 -1.318; H -0.102 -1.929 1.692; H -1.185 -2.316 0.583; H -2.068 1.682 0.199; H -0.842 2.367 0.967; H 0.496 1.189 -2.285; H 1.808 1.152 -1.447; H -1.144 -0.327 -2.382; H -1.733 -1.453 -1.421; O -0.196 0.284 -3.696; H -0.605 0.661 -4.489; H 0.419 -0.434 -4.006; O 0.574 -3.383 -2.267; H 0.879 -2.653 -1.664; H 1.212 -4.097 -2.081; O 2.556 2.780 0.946; H 2.178 1.869 1.045; H 2.990 2.791 0.080; O 1.442 -1.772 -4.342; H 2.349 -1.548 -4.082; H 1.150 -2.434 -3.668; O 0.081 3.732 1.494; H 1.001 3.555 1.174; H -0.160 4.611 1.165; O 3.178 2.393 3.648; H 3.220 2.656 2.704; H 2.283 2.710 3.929; O 1.365 -4.425 1.256; H 1.451 -3.530 1.668; H 0.433 -4.487 0.996; O -3.403 1.428 -0.940; H -3.437 2.071 -1.665; H -2.861 0.681 -1.284; O -1.741 -3.176 -0.892; H -0.969 -3.475 -1.435; H -2.449 -3.824 -1.019; O 2.788 -4.638 -1.017; H 2.311 -4.600 -0.142; H 3.430 -5.360 -0.949; O 0.594 3.189 4.171; H 0.330 3.470 3.264; H 0.488 3.978 4.723; O -2.361 0.028 2.931; H -2.070 0.746 2.333; H -1.975 -0.748 2.478"}], "run_times": ["a search by a learned potential (OrbMol-v2, with a cheap continuum), with single points and forces by B3LYP-D4 in C-PCM water in PySCF, 4 runs (33 atoms): 1,323 to 3,364 s each on 16 vCPUs (AMD EPYC, Intel Xeon).", "relaxation of the likeliest forms by B3LYP-D4 in C-PCM water, in PySCF, 6 runs (33 atoms): 1,415 to 6,356 s each on 16 vCPUs (AMD EPYC, Intel Xeon).", "a search by a learned potential (OrbMol-v2, with a cheap continuum and a closed-shell stand-in for the centre), with single points and forces by B3LYP-D4 in C-PCM water in PySCF (33 atoms): 2,840 s on 16 vCPUs (AMD EPYC).", "a search by a learned potential (OrbMol-v2, with a cheap continuum), with single points by B3LYP-D4 in C-PCM water in PySCF (3 atoms): 18 s on 8 vCPUs (AMD EPYC).", "relaxation of the likeliest forms by B3LYP-D4 in C-PCM water, in PySCF (3 atoms): 17 s on 4 vCPUs (AMD EPYC).", "vibrations by B3LYP-D4 in C-PCM water, in PySCF, 2 runs (2 to 3 atoms): 5 to 7 s each on 4 vCPUs (AMD EPYC).", "def2-TZVPD single points in PySCF, in four functionals in SMD water, and in ωB97M-V also in C-PCM and a vacuum, 2 runs (2 to 3 atoms): 5 to 11 s each on 4 vCPUs (AMD EPYC).", "def2-TZVPD single points in PySCF, in four functionals in SMD water, and in ωB97M-V also in C-PCM and a vacuum, 17 runs (27 to 33 atoms): 1,367 to 3,571 s each on 8 vCPUs (AMD EPYC, Intel Xeon).", "vibrations by B3LYP-D4 in C-PCM water, in PySCF, 7 runs (27 to 33 atoms): 893 to 1,701 s each on 32 vCPUs (AMD EPYC, Intel Xeon).", "a search of outer waters by a learned potential (OrbMol-v2, with a cheap continuum), 3 runs (66 to 69 atoms): 830 to 1,506 s each on 32 vCPUs (AMD EPYC, Intel Xeon).", "relaxation with outer waters by B3LYP-D4 in C-PCM water, in PySCF, 3 runs (66 to 69 atoms): 1,475 to 3,404 s each on 32 vCPUs (AMD EPYC).", "vibrations with outer waters by B3LYP-D4 in C-PCM water, in PySCF, 11 runs (66 atoms): 2,745 to 4,229 s each on 32 vCPUs (AMD EPYC, Intel Xeon).", "def2-TZVPD single points in PySCF, in three functionals in SMD water, 3 runs (66 to 69 atoms): 1,215 to 2,023 s each on 60 vCPUs (Intel Xeon).", "a search by a learned potential (OrbMol-v2, with a cheap continuum), with single points by B3LYP-D4 in C-PCM water in PySCF, 2 runs (33 atoms): 1,038 to 1,892 s each on 16 vCPUs (AMD EPYC, Intel Xeon).", "vibrations with outer waters in PySCF, with no result as it passed its time limit: 10,804 s on 32 vCPUs (AMD EPYC).", "vibrations with outer waters by B3LYP-D4 in C-PCM water, in PySCF (66 atoms): 1,886 s on 60 vCPUs (AMD EPYC).", "relaxation by B3LYP-D4 in C-PCM water, in PySCF (2 atoms): 17 s on 4 vCPUs (AMD EPYC)."]}